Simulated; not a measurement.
{"formula": "CaGa2I8", "space_group": "C2/m", "property": "refractive index and optical absorption", "method": {"name": "r²SCAN+rVV10 by independent particles, moved to HSE06's gap, without excitons, local fields, phonons or spin–orbit coupling", "program": "dft", "known_error": "In our tests on 54 crystals with direct gaps over 1.2 eV, it missed the refractive index measured below the gap by 3% on average, while Abbe numbers were about a quarter too high, and absorption near the edge was often only half the measured."}, "notes": ["Local fields would lower the index and the absorption most for light polarised perpendicular to its chains. If p, d or f levels of I form a band edge, spin–orbit coupling mixes them, which can brighten a weak or forbidden transition, though not one that parity forbids, and can shrink the spread between polarisations.", "The onsets share the error of HSE06's gap. In our tests on 31 oxides and halides of Zn, Cd, Ga, In, Ge, Sn or Sb, HSE06's gap was nearly always narrower than the measured one, by 0.55 eV on average.", "Coordinates of k are in the reciprocal axes of the conventional cell.", "The remaining notes are on the crystal's structure and ground state.", "The gap of a halide in r²SCAN+rVV10 is typically 25 to 35% too narrow, by our tests.", "With spin–orbit coupling a gap in r²SCAN+rVV10 is usually too narrow, so it needn't be nearer the real one than the gap without."], "caution": "Some of these results are doubtful; see the notes after them.", "structure": {"cell": {"a": 13.58, "b": 10.096, "c": 6.968, "beta": 97.17}, "sites": [["Ca", "2a", 0, 0, 0], ["Ga", "4i", 0.1998, 0, 0.6535], ["I", "4i", 0.1971, 0, 0.2828], ["I", "4i", 0.3803, 0, 0.7932], ["I", "8j", 0.1041, 0.2041, 0.7575]], "relaxed_in": "r²SCAN+rVV10", "starting_structure": "a calculated one from the Open Quantum Materials Database"}, "values": {"refractive_index_at_long_wavelengths": 2.0, "electronic_permittivity": 4.01, "refractive_index_at_589_nm": 2.09, "refractive_index_at_589_nm_by_polarisation": {"along b": 2.05, "at 4° from c": 2.09, "nearly perpendicular to the bc plane": 2.11}, "birefringence_at_long_wavelengths": 0.053, "birefringence_at_589_nm": 0.059, "abbe_number": 15, "onset_of_direct_absorption_at_1_per_μm_eV": 3.33, "onset_above_band_gap_eV": 0.15, "onset_of_direct_absorption_at_10_per_μm_eV": 3.79, "direct_absorption_at_589_nm_per_μm": 0, "efficiency_of_an_ideal_solar_cell_0.5_μm_thick_by_direct_absorption_percent": 2.0}, "ground_state": {"method": "r²SCAN+rVV10", "program": "dft", "energy_above_hull_meV_per_atom": 9, "magnetic_order": "none"}, "notes_on_the_results": {"notes": ["Every transition is moved up by 0.65 eV, which makes the least direct gap 3.22 eV, as in HSE06. The band gap in HSE06 is 3.18 eV, and without phonons nothing is absorbed between the two.", "The transition across r²SCAN+rVV10's least direct gap, at the zone-boundary point k = (0, 0, 0.5), is forbidden or nearly so: its Kane energy 2|p|²/m is under 0.01 eV. The first transition at that point whose mean Kane energy is 1 eV or more lies 1.08 eV higher.", "Some polarisation reaches 1 per μm at 3.31 eV, and at 3.47 eV all of them do, a spread of 0.17 eV. The first polarisation lies at 26° from c and the last at 18° from a, 90° apart.", "Up to 10 eV, the mean ε₂, smoothed by 0.1 eV, has peaks of 2.1 at 4.2 eV, 6.2 at 6.7 eV and 5.8 at 7.9 eV.", "Sunlight (AM1.5G) offers 1.1 mA/cm² above the band gap of 3.18 eV, of which a film 500 nm thick on a mirror, with no reflection at its front, absorbs 0.8. With only the radiative loss of a perfect absorber with that gap, a film's efficiency would be 2.0%.", "Spin–orbit coupling, which is left out, narrows the least direct gap by 0.30 eV, and may move the onsets by as much. A solar cell's efficiency could be far from this one."]}, "run_times": {"this_property": ["HSE06 single point with band energies (11 atoms, 30 k-points, bands at 5 k-points): 57 s on 32 vCPUs (Intel Xeon).", "r²SCAN+rVV10 single point with independent-particle optics (11 atoms, 32 k-points, 8-point k-mesh for the optics, 170 bands, k·p interpolation between the k-points): 2.7 min on 4 vCPUs (Intel Xeon).", "r²SCAN+rVV10 single point with independent-particle optics (11 atoms, 32 k-points, 1 k-point for the optics, 36 empty bands): 61 s on 4 vCPUs (Intel Xeon).", "Together these used 45 vCPU-minutes."]}}